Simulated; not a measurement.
{"formula": "Ca2InBiSb", "space_group": "P2_1/m", "property": "electric field gradients and quadrupole couplings", "method": {"name": "r²SCAN+rVV10", "program": "dft", "known_error": "In our tests on 74 crystals, 83 quadrupole couplings of various elements lay typically 10% from the measured ones, and within 25% four times in five, though small ones can be far off."}, "notes": ["The gradients are for atoms at rest. Vzz is the tensor's principal value of largest size. A coupling is the size of eQVzz/h, for the isotope's tabulated quadrupole moment Q (Stone, IAEA, INDC(NDS)-0833, 2021, and for Bi arXiv:2503.19488). A site's number counts its element's sites in the structure's order. The gradients are calculated with harder PAW data than usual, which can change the gradients at elements other than Bi by about a tenth.", "Spin–orbit coupling is left out, which can move the gradients at and beside In, Bi and Sb. In our tests it moved some heavy elements' by next to nothing, and Bi's in Bi₂Se₃ by over half."], "caution": "Some of these results are doubtful; see the notes after them.", "values": {"sites": {"Ca1": {"Vzz_1e21_V_per_m2": 0.96, "asymmetry": 0.88, "isotope": "43Ca", "quadrupole_coupling_size_MHz": 0.946, "highest_NQR_line_MHz": 0.186}, "Ca2": {"Vzz_1e21_V_per_m2": -0.49, "asymmetry": 0.29, "isotope": "43Ca", "quadrupole_coupling_size_MHz": 0.486, "highest_NQR_line_MHz": 0.103}, "In": {"Vzz_1e21_V_per_m2": -5.63, "asymmetry": 0.86, "isotope": "115In", "quadrupole_coupling_size_MHz": 105, "highest_NQR_line_MHz": 16.4}, "Bi": {"Vzz_1e21_V_per_m2": -77.7, "asymmetry": 0.51, "Vzz_axis": "at 82° to its shortest bond (to In)", "isotope": "209Bi", "quadrupole_coupling_size_MHz": 793, "highest_NQR_line_MHz": 129}, "Sb": {"Vzz_1e21_V_per_m2": 21.8, "asymmetry": 0.27, "isotope": "121Sb", "quadrupole_coupling_size_MHz": 287, "highest_NQR_line_MHz": 84.8}}}, "structure": {"cell": {"a": 8.662, "b": 4.512, "c": 8.73, "beta": 116.11}, "sites": [["Ca", "2e", 0.037, 0.25, 0.3213], ["Ca", "2e", 0.5726, 0.25, 0.7089], ["In", "2e", 0.6152, 0.25, 0.0837], ["Bi", "2e", 0.1488, 0.25, 0.9937], ["Sb", "2e", 0.7237, 0.25, 0.4408]], "relaxed_in": "r²SCAN+rVV10", "starting_structure": "a calculated one from the Alexandria database"}, "ground_state": {"method": "r²SCAN+rVV10", "program": "dft", "energy_above_hull_meV_per_atom": 32, "magnetic_order": "none"}, "notes_on_the_results": {"notes": ["By Löwdin's projections, Bi's p orbital along the axis of Vzz holds 1.49 electrons, and the two across it 1.05 each on average. These counts move charge from anions to cations, so they compare only between sites with like neighbours, and to about 0.03 electron. In our tests such counts followed large changes of a gradient, but not always those of about 10%.", "At Ca1, Ca2, In and Sb, a coarser mesh of k-points may change the gradient by up to a quarter, or by 0.04 × 10²¹ V/m² where it is small.", "Where the asymmetry is near 1, Vzz's sign and axis say little."]}, "run_times": {"this_property": ["r²SCAN+rVV10 single point with electric field gradients, 2 runs (10 atoms, 800 eV cutoff): 58 s (600 k-points) and 1.8 min (1,248 k-points) on 16 vCPUs (AMD EPYC).", "r²SCAN+rVV10 single point (10 atoms, 288 k-points): 21 s on 16 vCPUs (AMD EPYC).", "Together these used 50 vCPU-minutes."]}}